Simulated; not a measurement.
{"series": "Capture at the levels of Sn_La in hexagonal La₂O₃", "what_changes": "the charge", "about": "These values are gathered from the members' own records, and the series may have further members that aren't given here. A pair of members is compared in the methods that have both. The methods disagree on it if two put it in opposite orders, each by more than any stated margin, and it's otherwise too close to tell if one is within that margin. Signs are counted likewise. A percentage is null where the mean size is within the margin. Agreement between methods doesn't show that they're right.", "quantities": [{"quantity": "the level above the valence band, in eV", "methods_and_checks": ["DFT, in supercells of 120 to 224 sites, with the screened hybrid HSE06, r²SCAN with 1/ε∞ of exact exchange (DD-r²SCAN), the middle-range hybrid HISS and plain r²SCAN. Each has its own band edges and its own curves, along the line between the two charges' minima. A small v is a vacancy. HSE06's levels passed their lab check, missing 55 measured ones, mostly in Si, Ge and GaN, by 0.13 eV on average (10% of the gap), while HISS's and r²SCAN's failed it. HSE06's differences within a host missed by 0.14 eV, nearly their own mean size, its only three in oxides were about 0.4 eV too shallow, and no gate oxide or silicon nitride was checked."], "members": [{"member": "(0/-1)", "note": "0 is never the stable charge.", "HSE06": 2.64, "DD-r²SCAN": 3.24, "HISS": 3.3, "r²SCAN": 2.01}, {"member": "(-1/-2)", "note": "-2 is never the stable charge. Its own record has further notes. It's outside the gap in r²SCAN.", "HSE06": 4.9, "DD-r²SCAN": 5.47, "HISS": 5.63, "r²SCAN": 4.25}, {"member": "(-2/-3)", "note": "-2 is never the stable charge. Its own record has further notes. The search for starts, in HSE06 or r²SCAN, met a state well under its own lowest Sn_La(-3), at this charge or another, in which the host had rearranged further or another defect had formed. That state wasn't taken as a start.", "HSE06": 4.21, "DD-r²SCAN": 4.76, "HISS": 4.82, "r²SCAN": 3.57}], "agreement": {"margin": 0.03, "all methods": {"on_each_member's_sign": {"agree": 3, "disagree": 0}, "on_each_pair's_order": {"agree": 3, "disagree": 0}}, "DD-r²SCAN against HSE06": {"on_each_member's_sign": {"agree": 3, "disagree": 0}, "on_each_pair's_order": {"agree": 3, "disagree": 0}, "mean_difference": 0.573, "mean_absolute_difference_as_percent_of_the_mean_size": 14.6, "mean_absolute_difference_in_changes_between_members_as_percent_of_their_mean_size": 2.2}, "HISS against HSE06": {"on_each_member's_sign": {"agree": 3, "disagree": 0}, "on_each_pair's_order": {"agree": 3, "disagree": 0}, "mean_difference": 0.667, "mean_absolute_difference_as_percent_of_the_mean_size": 17.0, "mean_absolute_difference_in_changes_between_members_as_percent_of_their_mean_size": 5.3}, "r²SCAN against HSE06": {"on_each_member's_sign": {"agree": 3, "disagree": 0}, "on_each_pair's_order": {"agree": 3, "disagree": 0}, "mean_difference": -0.64, "mean_absolute_difference_as_percent_of_the_mean_size": 16.3, "mean_absolute_difference_in_changes_between_members_as_percent_of_their_mean_size": 0.9}}}, {"quantity": "the mean of the two charges' relaxation energies, in eV", "methods_and_checks": ["DFT, in supercells of 120 to 224 sites, with the screened hybrid HSE06, r²SCAN with 1/ε∞ of exact exchange (DD-r²SCAN), the middle-range hybrid HISS and plain r²SCAN. Each has its own band edges and its own curves, along the line between the two charges' minima. A small v is a vacancy. These missed their lab check: 20 in HSE06, mostly in GaN, were too large by 0.17 eV on average (53% of their mean), as an offset and not a factor, though changes within a host were good to 28%."], "members": [{"member": "(0/-1)", "note": "0 is never the stable charge.", "HSE06": 1.27, "DD-r²SCAN": 1.31, "HISS": 1.4, "r²SCAN": 1.13}, {"member": "(-1/-2)", "note": "-2 is never the stable charge. Its own record has further notes. HSE06's, DD-r²SCAN's, HISS's and r²SCAN's rest on an extended curve.", "HSE06": 1.62, "DD-r²SCAN": 1.79, "HISS": 1.79}, {"member": "(-2/-3)", "note": "-2 is never the stable charge. Its own record has further notes.", "HSE06": 0.96, "DD-r²SCAN": 0.98, "HISS": 1.01, "r²SCAN": 0.88}]}, {"quantity": "the classical barrier to capturing an electron, in eV, where the level is in the gap and the curves give one under 2.5", "methods_and_checks": ["DFT, in supercells of 120 to 224 sites, with the screened hybrid HSE06, r²SCAN with 1/ε∞ of exact exchange (DD-r²SCAN), the middle-range hybrid HISS and plain r²SCAN. Each has its own band edges and its own curves, along the line between the two charges' minima. A small v is a vacancy. These missed their lab check: half of 16 in HSE06 were 0.12 to 2.3 eV where the measured activation energy is under 0.09, so a high one doesn't show that the real capture is slow."], "members": [{"member": "(0/-1)", "note": "0 is never the stable charge."}, {"member": "(-1/-2)", "note": "-2 is never the stable charge. Its own record has further notes. HSE06's, DD-r²SCAN's and HISS's rest on an extended curve."}, {"member": "(-2/-3)", "note": "-2 is never the stable charge. Its own record has further notes.", "HSE06": 0.0, "DD-r²SCAN": 0.02, "HISS": 0.0, "r²SCAN": 0.02}]}]}